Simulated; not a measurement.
{"material": "amorphous Be₀.₉Hf₀.₁O₁.₁ on Si", "family": "amorphous insulators on silicon, germanium and other cubic channels", "design": {"channel": "Si", "host": "Be", "guest": "Hf", "share": 0.1, "nitrogen": 0}, "what": "one periodic stack of amorphous Be₀.₉Hf₀.₁O₁.₁ and Si(001), with two interfaces", "formula": "Be67Hf7O97Si88", "method": "A stack is periodic, with two abrupt interfaces on Si(001), and has no native oxide, interlayer, hydrogen or fixed charge. The insulator has just enough extra anions to take the electrons of the faces' cut bonds. The insulator was melted and quenched between the faces by the learned potential PET-MAD, with every mass set to 25 u, under restraints that keep the channel whole, its back bonds free of anions, the anions apart and the film unpolarised. Then r²SCAN relaxed it for up to about eight steps at one k-point, with the channel's inner planes held, and lined up the two sides by the potentials at their atoms. The insulator's edges are medians over 6 cells of the glass alone, which PET-MAD quenched and r²SCAN relaxed. They are from PBE0 with 1/ε∞ of exact exchange, in one snapshot of PET-MAD's zero-point and 300 K vibrations. The channel's edges are HSE06's at r²SCAN's lattice, with the valence edge raised as spin–orbit coupling raises r²SCAN's. The code is our DFT code, but for the channel's lattice and spin–orbit shift and the glass's ε∞, which are VASP's.", "check_against_measurements": {"summary": "This method failed its check, against internal photoemission from one group on 12 channels and photoemission from seven groups on silicon. Between channels, a change in the insulator's conduction edge over the channel's valence edge was 0.68 eV off (root mean square), where 0.5 was allowed and predicting no change gives 0.70. A change of insulator was 0.69 eV off for electrons, against 0.64, and 0.87 for holes, against 0.92. Without silica, both were about twice as far off as predicting no change. Against internal photoemission, the conduction edges of insulators other than silica lay 0.5 eV too low on silicon, on average, and 0.5 eV too high on germanium. Barriers for holes were 0.7 eV too high on average, and Al₂O₃'s and HfO₂'s on silicon 0.9 to 2.3 eV too high. Nine of the alloy channels weren't compared, SiGe among them. The channel's gap, which the barrier for electrons subtracts, is unchecked, as are the density, the permittivity and the bonds.", "properties": {}}, "caveats": ["The potential feels no long-range field, and it sets where the ions near the interface end up, and so the interface's dipole. Melting eight pairs again in r²SCAN moved their mean barriers by up to 0.7 eV, and the standard errors leave that out.", "A stack has a gap if r²SCAN gives it over 0.3 eV at its one k-point. The others are averaged in, and the mean is unsound if they are the majority.", "By our own rule, a cell is partly crystallised if its cations' strongest Bragg peak is over half a perfect crystal's. Glassy ones have 0.15 to 0.4 of it, and some lie between.", "The hybrid's gaps of these glasses can miss those of real films by about 2 eV either way. Silica's is 9.9 eV against a measured 8.9 (Afanas'ev and Stesmans, 2000)."], "this_stack": {"electron_barrier_ev": 2.4, "hole_barrier_ev": 4.146, "r2scan_gap_at_one_k_point_ev": 1.257}, "mean_of_all_stacks": {"electron_barrier_ev": 2.727, "hole_barrier_ev": 3.819, "percent_with_a_gap": 80.0}, "partly_crystallised": false, "strongest_bragg_peak_of_the_cations": 0.134, "mean_atom_of_the_channel_faces": {"bonds_to_insulator_anions": 2.062, "bonds_to_insulator_cations": 0.062, "bonds_along_the_face": 0.0, "share_with_under_four_bonds": 0.0}, "largest_force_left_ev_angstrom": 0.098, "quench_ps": 15.0, "structure_from_learned_potential": {"lattice_angstrom": [[10.88, 0.0, 0.0], [0.0, 10.88, 0.0], [0.0, 0.0, 29.367]], "sites_fractional": [["Si", 0.9795, 0.9635, 0.4658], ["Si", 0.2629, 0.2819, 0.4615], ["Si", 0.9836, 0.4777, 0.4628], ["Si", 0.2837, 0.7682, 0.46], ["Si", 0.4783, 0.9872, 0.465], ["Si", 0.7732, 0.2724, 0.4674], ["Si", 0.4807, 0.4784, 0.4625], ["Si", 0.7546, 0.7712, 0.4676], ["Si", 0.1239, 0.3804, 0.4136], ["Si", 0.3695, 0.128, 0.419], ["Si", 0.125, 0.8678, 0.4179], ["Si", 0.3836, 0.6238, 0.4144], ["Si", 0.6288, 0.3718, 0.4187], ["Si", 0.8808, 0.1245, 0.4222], ["Si", 0.6214, 0.88, 0.4183], ["Si", 0.8684, 0.626, 0.4215], ["Si", 0.9998, 0.2465, 0.3712], ["Si", 0.2471, 0.0004, 0.3718], ["Si", 0.9976, 0.7446, 0.372], ["Si", 0.2506, 0.5051, 0.3693], ["Si", 0.5008, 0.2478, 0.3719], ["Si", 0.752, 0.004, 0.3729], ["Si", 0.5051, 0.7525, 0.3699], ["Si", 0.7485, 0.5011, 0.372], ["Si", 0.125, 0.125, 0.3242], ["Si", 0.375, 0.375, 0.3242], ["Si", 0.125, 0.625, 0.3242], ["Si", 0.375, 0.875, 0.3242], ["Si", 0.625, 0.125, 0.3242], ["Si", 0.875, 0.375, 0.3242], ["Si", 0.625, 0.625, 0.3242], ["Si", 0.875, 0.875, 0.3242], ["Si", 0.0, 0.0, 0.2779], ["Si", 0.25, 0.25, 0.2779], ["Si", 0.0, 0.5, 0.2779], ["Si", 0.25, 0.75, 0.2779], ["Si", 0.5, 0.0, 0.2779], ["Si", 0.75, 0.25, 0.2779], ["Si", 0.5, 0.5, 0.2779], ["Si", 0.75, 0.75, 0.2779], ["Si", 0.125, 0.375, 0.2315], ["Si", 0.375, 0.125, 0.2315], ["Si", 0.125, 0.875, 0.2315], ["Si", 0.375, 0.625, 0.2315], ["Si", 0.625, 0.375, 0.2315], ["Si", 0.875, 0.125, 0.2315], ["Si", 0.625, 0.875, 0.2315], ["Si", 0.875, 0.625, 0.2315], ["Si", 0.0, 0.25, 0.1852], ["Si", 0.25, 0.0, 0.1852], ["Si", 0.0, 0.75, 0.1852], ["Si", 0.25, 0.5, 0.1852], ["Si", 0.5, 0.25, 0.1852], ["Si", 0.75, 0.0, 0.1852], ["Si", 0.5, 0.75, 0.1852], ["Si", 0.75, 0.5, 0.1852], ["Si", 0.125, 0.125, 0.1389], ["Si", 0.375, 0.375, 0.1389], ["Si", 0.125, 0.625, 0.1389], ["Si", 0.375, 0.875, 0.1389], ["Si", 0.625, 0.125, 0.1389], ["Si", 0.875, 0.375, 0.1389], ["Si", 0.625, 0.625, 0.1389], ["Si", 0.875, 0.875, 0.1389], ["Si", 0.9912, 0.0064, 0.0931], ["Si", 0.2517, 0.2507, 0.0927], ["Si", 0.0031, 0.4953, 0.091], ["Si", 0.2506, 0.749, 0.0917], ["Si", 0.5022, 0.9977, 0.0921], ["Si", 0.7499, 0.2531, 0.0915], ["Si", 0.499, 0.5005, 0.0906], ["Si", 0.7515, 0.7484, 0.0915], ["Si", 0.1323, 0.3732, 0.0434], ["Si", 0.3763, 0.1235, 0.0475], ["Si", 0.1169, 0.8784, 0.0508], ["Si", 0.3792, 0.6324, 0.0423], ["Si", 0.6177, 0.3643, 0.0436], ["Si", 0.8773, 0.1365, 0.0432], ["Si", 0.6309, 0.8788, 0.0443], ["Si", 0.8726, 0.615, 0.0456], ["Si", 0.0317, 0.2301, 0.9949], ["Si", 0.2282, 0.0156, 0.007], ["Si", 0.0077, 0.7418, 0.0052], ["Si", 0.2868, 0.4725, 0.0002], ["Si", 0.5012, 0.2268, 0.9945], ["Si", 0.7331, 0.0274, 0.9992], ["Si", 0.5251, 0.7442, 0.9948], ["Si", 0.7157, 0.5162, 1.0], ["Hf", 0.6821, 0.6532, 0.7188], ["Be", 0.2607, 0.3713, 0.749], ["O", 0.3716, 0.3799, 0.4759], ["O", 0.9646, 0.387, 0.7642], ["O", 0.8612, 0.1489, 0.794], ["O", 0.4987, 0.9875, 0.8906], ["O", 0.9958, 0.8331, 0.7607], ["O", 0.5338, 0.0416, 0.5112], ["Hf", 0.6005, 0.3302, 0.7277], ["Be", 0.4536, 0.1635, 0.6797], ["Be", 0.0686, 0.0776, 0.603], ["O", 0.1285, 0.8831, 0.8717], ["O", 0.5243, 0.7561, 0.8545], ["O", 0.917, 0.5499, 0.9139], ["Be", 0.8153, 0.3892, 0.6641], ["Be", 0.9746, 0.4396, 0.5522], ["O", 0.836, 0.3271, 0.8866], ["O", 0.6121, 0.7196, 0.7768], ["Be", 0.3323, 0.6669, 0.5504], ["Be", 0.8437, 0.436, 0.9195], ["Be", 0.9911, 0.5866, 0.8695], ["O", 0.5655, 0.2432, 0.6681], ["Be", 0.9556, 0.5106, 0.6409], ["O", 0.9141, 0.5404, 0.5844], ["O", 0.7742, 0.3598, 0.7127], ["Be", 0.4149, 0.462, 0.7866], ["Be", 0.0999, 0.8612, 0.6393], ["Be", 0.9346, 0.6804, 0.5753], ["O", 0.2964, 0.3622, 0.8681], ["O", 0.3783, 0.9064, 0.6783], ["Be", 0.5828, 0.6362, 0.8254], ["Be", 0.6616, 0.2268, 0.6248], ["Be", 0.0817, 0.0182, 0.8742], ["O", 0.9625, 0.1252, 0.6279], ["Be", 0.168, 0.7446, 0.8698], ["Be", 0.5671, 0.0375, 0.7505], ["Be", 0.2876, 0.7684, 0.6912], ["Be", 0.0593, 0.8765, 0.5497], ["O", 0.1162, 0.9409, 0.5942], ["Be", 0.5635, 0.1044, 0.9164], ["O", 0.4178, 0.3435, 0.7545], ["O", 0.2802, 0.5074, 0.7817], ["O", 0.6365, 0.1653, 0.7588], ["Be", 0.6322, 0.5111, 0.9022], ["Be", 0.2546, 0.6436, 0.7481], ["Be", 0.9245, 0.2654, 0.6161], ["O", 0.4548, 0.7194, 0.5659], ["Be", 0.3325, 0.0008, 0.7181], ["O", 0.8133, 0.5424, 0.6583], ["O", 0.7739, 0.9667, 0.6404], ["O", 0.0417, 0.2724, 0.8457], ["O", 0.1858, 0.2455, 0.5054], ["Hf", 0.9707, 0.6568, 0.7799], ["O", 0.8183, 0.5761, 0.7556], ["Be", 0.4461, 0.6919, 0.901], ["O", 0.7222, 0.4676, 0.9469], ["Be", 0.7365, 0.9428, 0.6951], ["O", 0.526, 0.5409, 0.5086], ["Be", 0.4768, 0.863, 0.5713], ["Be", 0.4473, 0.5735, 0.6799], ["Be", 0.1816, 0.5622, 0.814], ["O", 0.0483, 0.9775, 0.5149], ["Be", 0.519, 0.6457, 0.6136], ["Be", 0.273, 0.2215, 0.6179], ["O", 0.5984, 0.3709, 0.8795], ["O", 0.9437, 0.09, 0.8824], ["O", 0.7957, 0.7973, 0.6973], ["Be", 0.674, 0.9942, 0.6043], ["O", 0.208, 0.0874, 0.8935], ["O", 0.5596, 0.513, 0.71], ["Be", 0.1194, 0.2466, 0.5494], ["O", 0.2405, 0.5879, 0.5798], ["O", 0.0991, 0.6487, 0.8974], ["Be", 0.9999, 0.6483, 0.9362], ["Be", 0.1289, 0.3947, 0.6533], ["O", 0.5074, 0.7868, 0.941], ["O", 0.8578, 0.0161, 0.7144], ["O", 0.4253, 0.1081, 0.7289], ["Be", 0.4521, 0.019, 0.8292], ["O", 0.7148, 0.362, 0.794], ["O", 0.2479, 0.6942, 0.5079], ["O", 0.8009, 0.982, 0.9505], ["O", 0.1065, 0.6519, 0.9788], ["O", 0.6, 0.9477, 0.7071], ["O", 0.3103, 0.6069, 0.6978], ["O", 0.9789, 0.3656, 0.6571], ["O", 0.2702, 0.51, 0.9459], ["Be", 0.7062, 0.2761, 0.8873], ["Be", 0.0305, 0.324, 0.7221], ["O", 0.028, 0.181, 0.7276], ["Be", 0.9594, 0.2525, 0.8948], ["Be", 0.6372, 0.4401, 0.831], ["Be", 0.3818, 0.2016, 0.7703], ["O", 0.6135, 0.8783, 0.5849], ["Be", 0.1643, 0.5412, 0.6989], ["O", 0.1982, 0.7688, 0.6482], ["Be", 0.2399, 0.0079, 0.5759], ["Be", 0.8137, 0.0698, 0.9058], ["O", 0.5382, 0.718, 0.6689], ["O", 0.3014, 0.7332, 0.9023], ["O", 0.046, 0.7354, 0.5532], ["Be", 0.1389, 0.1311, 0.7546], ["Be", 0.9002, 0.0289, 0.6594], ["O", 0.9305, 0.7746, 0.9568], ["Be", 0.3192, 0.4795, 0.6084], ["O", 0.9919, 0.2815, 0.9462], ["O", 0.1679, 0.3917, 0.7073], ["Be", 0.5531, 0.8256, 0.8055], ["O", 0.4372, 0.5329, 0.6278], ["O", 0.3284, 0.9333, 0.8287], ["O", 0.7808, 0.2996, 0.6242], ["O", 0.8788, 0.3787, 0.4825], ["O", 0.3775, 0.8767, 0.4788], ["Be", 0.784, 0.6852, 0.8689], ["O", 0.693, 0.5763, 0.8579], ["O", 0.1282, 0.1158, 0.9881], ["O", 0.6125, 0.1068, 0.9822], ["O", 0.4958, 0.5583, 0.9117], ["O", 0.2783, 0.7871, 0.7447], ["Be", 0.5868, 0.6365, 0.5375], ["O", 0.0985, 0.5496, 0.649], ["O", 0.2283, 0.2409, 0.7726], ["O", 0.865, 0.8697, 0.479], ["O", 0.3932, 0.3654, 0.9868], ["O", 0.6279, 0.6355, 0.9943], ["O", 0.0051, 0.3106, 0.5691], ["O", 0.1722, 0.705, 0.8175], ["Be", 0.7386, 0.2147, 0.7898], ["Be", 0.7787, 0.5905, 0.6102], ["Be", 0.5137, 0.8535, 0.6852], ["O", 0.2466, 0.3594, 0.6211], ["O", 0.3539, 0.1301, 0.6447], ["O", 0.8327, 0.7514, 0.6005], ["O", 0.4026, 0.1557, 0.8209], ["Be", 0.6222, 0.1301, 0.5364], ["Be", 0.1332, 0.6283, 0.5334], ["Be", 0.3728, 0.9909, 0.635], ["Be", 0.8223, 0.8445, 0.9349], ["O", 0.6928, 0.1377, 0.8948], ["O", 0.6957, 0.7301, 0.5172], ["Be", 0.8257, 0.4214, 0.7582], ["Hf", 0.178, 0.8878, 0.7919], ["O", 0.649, 0.6243, 0.5885], ["O", 0.9797, 0.8872, 0.663], ["O", 0.1869, 0.1452, 0.5835], ["Hf", 0.3145, 0.9272, 0.8999], ["Hf", 0.4173, 0.3927, 0.9147], ["Be", 0.9688, 0.1408, 0.8284], ["Hf", 0.232, 0.2076, 0.8435], ["O", 0.9073, 0.689, 0.8431], ["Be", 0.5883, 0.8376, 0.8959], ["O", 0.3639, 0.9489, 0.5852], ["Be", 0.7023, 0.7672, 0.5734], ["Be", 0.2054, 0.6352, 0.9338], ["O", 0.4785, 0.2177, 0.9364], ["O", 0.2061, 0.0104, 0.7386], ["O", 0.6315, 0.1224, 0.5902], ["O", 0.1093, 0.612, 0.7389], ["Be", 0.9272, 0.8788, 0.7167], ["Be", 0.8445, 0.833, 0.6452], ["Be", 0.1808, 0.6451, 0.6247], ["O", 0.5206, 0.5112, 0.8117], ["O", 0.0936, 0.0639, 0.8132], ["Be", 0.9099, 0.1194, 0.7455], ["O", 0.0535, 0.5112, 0.8277], ["O", 0.5459, 0.9605, 0.7953], ["O", 0.7339, 0.7998, 0.898], ["Be", 0.0127, 0.381, 0.8129], ["O", 0.7094, 0.2153, 0.511], ["O", 0.0503, 0.5156, 0.5126], ["O", 0.2929, 0.9409, 0.9665]]}, "structure_after_r2scan": {"lattice_angstrom": [[10.88, 0.0, 0.0], [0.0, 10.88, 0.0], [0.0, 0.0, 29.367]], "sites_fractional": [["Si", 0.9833, 0.9666, 0.4643], ["Si", 0.2629, 0.2832, 0.4617], ["Si", 0.9795, 0.4774, 0.4609], ["Si", 0.28, 0.7698, 0.4599], ["Si", 0.4763, 0.9856, 0.4641], ["Si", 0.7702, 0.2722, 0.467], ["Si", 0.4826, 0.4746, 0.4601], ["Si", 0.7633, 0.772, 0.4645], ["Si", 0.1236, 0.3798, 0.4137], ["Si", 0.3679, 0.1278, 0.4194], ["Si", 0.1255, 0.8691, 0.4166], ["Si", 0.3819, 0.6242, 0.4154], ["Si", 0.6283, 0.3688, 0.4169], ["Si", 0.8813, 0.1264, 0.4225], ["Si", 0.6212, 0.879, 0.4186], ["Si", 0.8702, 0.6261, 0.4191], ["Si", 0.9997, 0.2468, 0.3708], ["Si", 0.2482, 0.0013, 0.3711], ["Si", 0.9989, 0.7458, 0.3707], ["Si", 0.2504, 0.5051, 0.3693], ["Si", 0.499, 0.2459, 0.3711], ["Si", 0.7524, 0.0038, 0.3729], ["Si", 0.5044, 0.7516, 0.37], ["Si", 0.7479, 0.4998, 0.371], ["Si", 0.125, 0.125, 0.3242], ["Si", 0.375, 0.375, 0.3242], ["Si", 0.125, 0.625, 0.3242], ["Si", 0.375, 0.875, 0.3242], ["Si", 0.625, 0.125, 0.3242], ["Si", 0.875, 0.375, 0.3242], ["Si", 0.625, 0.625, 0.3242], ["Si", 0.875, 0.875, 0.3242], ["Si", 0.0, 0.0, 0.2779], ["Si", 0.25, 0.25, 0.2779], ["Si", 0.0, 0.5, 0.2779], ["Si", 0.25, 0.75, 0.2779], ["Si", 0.5, 0.0, 0.2779], ["Si", 0.75, 0.25, 0.2779], ["Si", 0.5, 0.5, 0.2779], ["Si", 0.75, 0.75, 0.2779], ["Si", 0.125, 0.375, 0.2315], ["Si", 0.375, 0.125, 0.2315], ["Si", 0.125, 0.875, 0.2315], ["Si", 0.375, 0.625, 0.2315], ["Si", 0.625, 0.375, 0.2315], ["Si", 0.875, 0.125, 0.2315], ["Si", 0.625, 0.875, 0.2315], ["Si", 0.875, 0.625, 0.2315], ["Si", 0.0, 0.25, 0.1852], ["Si", 0.25, 0.0, 0.1852], ["Si", 0.0, 0.75, 0.1852], ["Si", 0.25, 0.5, 0.1852], ["Si", 0.5, 0.25, 0.1852], ["Si", 0.75, 0.0, 0.1852], ["Si", 0.5, 0.75, 0.1852], ["Si", 0.75, 0.5, 0.1852], ["Si", 0.125, 0.125, 0.1389], ["Si", 0.375, 0.375, 0.1389], ["Si", 0.125, 0.625, 0.1389], ["Si", 0.375, 0.875, 0.1389], ["Si", 0.625, 0.125, 0.1389], ["Si", 0.875, 0.375, 0.1389], ["Si", 0.625, 0.625, 0.1389], ["Si", 0.875, 0.875, 0.1389], ["Si", 0.9927, 0.0053, 0.0935], ["Si", 0.2503, 0.2516, 0.0928], ["Si", 0.0025, 0.4958, 0.0917], ["Si", 0.2499, 0.7499, 0.0922], ["Si", 0.5009, 0.9992, 0.0927], ["Si", 0.7507, 0.2525, 0.0915], ["Si", 0.4981, 0.502, 0.0914], ["Si", 0.7505, 0.7485, 0.0918], ["Si", 0.1292, 0.3743, 0.0435], ["Si", 0.3755, 0.1249, 0.0479], ["Si", 0.1185, 0.8788, 0.0506], ["Si", 0.3772, 0.6336, 0.0428], ["Si", 0.6167, 0.3672, 0.045], ["Si", 0.8797, 0.1347, 0.0435], ["Si", 0.6292, 0.8796, 0.0452], ["Si", 0.8716, 0.6145, 0.0462], ["Si", 0.0308, 0.2303, 0.9951], ["Si", 0.2284, 0.0173, 0.0072], ["Si", 0.0085, 0.74, 0.0068], ["Si", 0.2841, 0.4742, 0.0016], ["Si", 0.504, 0.229, 0.9968], ["Si", 0.7318, 0.0285, 0.001], ["Si", 0.5252, 0.7434, 0.9968], ["Si", 0.7137, 0.5162, 0.0009], ["Hf", 0.6637, 0.6581, 0.7213], ["Be", 0.251, 0.3732, 0.748], ["O", 0.373, 0.38, 0.4765], ["O", 0.9543, 0.3894, 0.7649], ["O", 0.8484, 0.1481, 0.7933], ["O", 0.4606, 0.0174, 0.8867], ["O", 0.9828, 0.8282, 0.7591], ["O", 0.5323, 0.0427, 0.5097], ["Hf", 0.5914, 0.3294, 0.7261], ["Be", 0.4417, 0.164, 0.6788], ["Be", 0.0553, 0.0769, 0.6014], ["O", 0.1136, 0.8811, 0.8714], ["O", 0.524, 0.7541, 0.858], ["O", 0.8991, 0.5609, 0.9106], ["Be", 0.8065, 0.3855, 0.6629], ["Be", 0.9591, 0.4364, 0.5481], ["O", 0.8276, 0.326, 0.888], ["O", 0.6058, 0.7232, 0.7807], ["Be", 0.31, 0.673, 0.5512], ["Be", 0.8354, 0.438, 0.9192], ["Be", 0.99, 0.5871, 0.8674], ["O", 0.5565, 0.2397, 0.6672], ["Be", 0.944, 0.5068, 0.638], ["O", 0.8993, 0.5387, 0.581], ["O", 0.7669, 0.3543, 0.7118], ["Be", 0.4091, 0.4638, 0.7848], ["Be", 0.086, 0.8615, 0.6385], ["Be", 0.9176, 0.6797, 0.5725], ["O", 0.2877, 0.3579, 0.8701], ["O", 0.3649, 0.9107, 0.6771], ["Be", 0.58, 0.6355, 0.8266], ["Be", 0.6508, 0.223, 0.6239], ["Be", 0.0661, 0.0161, 0.8735], ["O", 0.9477, 0.122, 0.6262], ["Be", 0.1591, 0.7443, 0.8696], ["Be", 0.5561, 0.0384, 0.7522], ["Be", 0.2769, 0.7695, 0.6893], ["Be", 0.0508, 0.8771, 0.5488], ["O", 0.104, 0.9408, 0.5939], ["Be", 0.5429, 0.1157, 0.9087], ["O", 0.4072, 0.3442, 0.7529], ["O", 0.2746, 0.5099, 0.7799], ["O", 0.6231, 0.1663, 0.7593], ["Be", 0.6228, 0.5061, 0.9026], ["Be", 0.2483, 0.6421, 0.7456], ["Be", 0.9118, 0.2634, 0.6134], ["O", 0.4305, 0.7205, 0.5673], ["Be", 0.318, 0.0048, 0.7166], ["O", 0.8047, 0.5371, 0.6564], ["O", 0.758, 0.9625, 0.6397], ["O", 0.0287, 0.2705, 0.8456], ["O", 0.1864, 0.2499, 0.5063], ["Hf", 0.9589, 0.651, 0.7776], ["O", 0.805, 0.5726, 0.7543], ["Be", 0.4346, 0.6928, 0.903], ["O", 0.716, 0.465, 0.9475], ["Be", 0.7227, 0.9429, 0.6949], ["O", 0.5437, 0.5296, 0.5056], ["Be", 0.462, 0.86, 0.57], ["Be", 0.4421, 0.583, 0.6775], ["Be", 0.1756, 0.5636, 0.8124], ["O", 0.0517, 0.9799, 0.514], ["Be", 0.4996, 0.6223, 0.597], ["Be", 0.2602, 0.2215, 0.6167], ["O", 0.5889, 0.3689, 0.8794], ["O", 0.9299, 0.0877, 0.8816], ["O", 0.7815, 0.7962, 0.6975], ["Be", 0.66, 0.9893, 0.6027], ["O", 0.1879, 0.0882, 0.8922], ["O", 0.5506, 0.5117, 0.709], ["Be", 0.1102, 0.2472, 0.5481], ["O", 0.2247, 0.5874, 0.58], ["O", 0.0932, 0.6454, 0.8976], ["Be", 0.9937, 0.6506, 0.9362], ["Be", 0.1141, 0.3926, 0.6524], ["O", 0.5088, 0.7849, 0.9422], ["O", 0.8455, 0.0154, 0.7133], ["O", 0.4104, 0.1109, 0.7276], ["Be", 0.435, 0.0223, 0.8296], ["O", 0.7051, 0.3618, 0.7934], ["O", 0.2328, 0.699, 0.5076], ["O", 0.7884, 0.9802, 0.9499], ["O", 0.1017, 0.6476, 0.9788], ["O", 0.5879, 0.9517, 0.7087], ["O", 0.2989, 0.6053, 0.6946], ["O", 0.9678, 0.3633, 0.6525], ["O", 0.2652, 0.5094, 0.9468], ["Be", 0.6971, 0.2757, 0.8877], ["Be", 0.0252, 0.3221, 0.7256], ["O", 0.0151, 0.1808, 0.7278], ["Be", 0.9509, 0.2502, 0.8953], ["Be", 0.6286, 0.4388, 0.8309], ["Be", 0.367, 0.2039, 0.7683], ["O", 0.6019, 0.8733, 0.5815], ["Be", 0.1534, 0.5402, 0.6977], ["O", 0.1844, 0.7693, 0.6475], ["Be", 0.2268, 0.0085, 0.573], ["Be", 0.7997, 0.0672, 0.905], ["O", 0.5208, 0.7221, 0.6782], ["O", 0.2932, 0.7347, 0.9034], ["O", 0.0305, 0.7371, 0.5524], ["Be", 0.1245, 0.1291, 0.7559], ["Be", 0.8861, 0.0257, 0.6579], ["O", 0.9324, 0.7777, 0.9588], ["Be", 0.3037, 0.479, 0.6079], ["O", 0.9898, 0.2808, 0.946], ["O", 0.1546, 0.3908, 0.7067], ["Be", 0.5478, 0.8293, 0.8095], ["O", 0.4274, 0.5291, 0.6251], ["O", 0.3137, 0.9314, 0.8269], ["O", 0.7683, 0.2972, 0.6229], ["O", 0.8726, 0.383, 0.4827], ["O", 0.3753, 0.8759, 0.4797], ["Be", 0.7965, 0.658, 0.8753], ["O", 0.6876, 0.569, 0.8587], ["O", 0.1297, 0.1183, 0.9877], ["O", 0.6193, 0.1206, 0.9889], ["O", 0.4887, 0.5588, 0.9125], ["O", 0.2687, 0.7853, 0.7429], ["Be", 0.6325, 0.6069, 0.5292], ["O", 0.084, 0.5496, 0.6488], ["O", 0.2128, 0.2451, 0.7721], ["O", 0.8682, 0.8736, 0.4783], ["O", 0.3908, 0.3685, 0.9882], ["O", 0.6307, 0.638, 0.9937], ["O", 0.9915, 0.3076, 0.5658], ["O", 0.1652, 0.7049, 0.8177], ["Be", 0.7262, 0.2148, 0.7898], ["Be", 0.7685, 0.5864, 0.6094], ["Be", 0.4982, 0.858, 0.6886], ["O", 0.2319, 0.3591, 0.6204], ["O", 0.3435, 0.1323, 0.643], ["O", 0.8173, 0.7462, 0.601], ["O", 0.3866, 0.1576, 0.8179], ["Be", 0.6178, 0.1311, 0.5353], ["Be", 0.1168, 0.6312, 0.5313], ["Be", 0.3597, 0.993, 0.6332], ["Be", 0.8214, 0.8422, 0.9379], ["O", 0.6797, 0.1365, 0.8931], ["O", 0.7157, 0.7185, 0.5152], ["Be", 0.8141, 0.4205, 0.7573], ["Hf", 0.1661, 0.8852, 0.7903], ["O", 0.6404, 0.6155, 0.5835], ["O", 0.9648, 0.8847, 0.6619], ["O", 0.1732, 0.1454, 0.583], ["Hf", 0.2981, 0.9327, 0.8989], ["Hf", 0.4085, 0.3933, 0.9165], ["Be", 0.9562, 0.14, 0.8276], ["Hf", 0.2204, 0.2087, 0.8431], ["O", 0.9035, 0.6832, 0.8407], ["Be", 0.6043, 0.7914, 0.901], ["O", 0.3516, 0.9515, 0.5834], ["Be", 0.6907, 0.7637, 0.5717], ["Be", 0.2002, 0.6341, 0.9342], ["O", 0.4791, 0.2223, 0.9391], ["O", 0.1927, 0.011, 0.7376], ["O", 0.6219, 0.1191, 0.5891], ["O", 0.1024, 0.6102, 0.7385], ["Be", 0.9132, 0.8761, 0.716], ["Be", 0.8293, 0.8294, 0.6451], ["Be", 0.1663, 0.6449, 0.6247], ["O", 0.5141, 0.5126, 0.811], ["O", 0.0797, 0.0633, 0.8112], ["Be", 0.8964, 0.1187, 0.7447], ["O", 0.0514, 0.5075, 0.8276], ["O", 0.5341, 0.9624, 0.7972], ["O", 0.7425, 0.7766, 0.903], ["Be", 0.0033, 0.3804, 0.8135], ["O", 0.7064, 0.2187, 0.5115], ["O", 0.0419, 0.5171, 0.5112], ["O", 0.2919, 0.944, 0.9658]]}, "definitions": "The barrier for holes is the channel's valence edge less the insulator's, and that for electrons is the insulator's conduction edge less the channel's. By our own rule, the glass's valence edge passes over one filled level for every 20 anions, which in oxides usually puts it 0.2 to 0.7 eV under the highest, and with nitrogen can put it further. Its conduction edge passes over up to as many empty levels that are spread over fewer than ten atoms.", "run_times": ["r²SCAN and HSE06 on the channel's crystal in our DFT code (8 atoms): 26 s on 16 vCPUs (Intel Xeon).", "melt, quench and vibrations of the glass with PET-MAD, 6 runs (141 atoms): 4,063 to 6,472 s each on 4 vCPUs (AMD EPYC).", "r²SCAN relaxation of the glass in our DFT code, 6 runs (141 atoms): 141 to 442 s each on 16 vCPUs (AMD EPYC, Intel Xeon).", "levels of the glass in our DFT code, once with HSE06 and twice with dielectric-dependent PBE0, 6 runs (141 atoms): 190 to 374 s each on 16 vCPUs (AMD EPYC).", "melt and quench of the insulator on the channel with PET-MAD, 10 runs (259 atoms): 1,436 to 1,662 s each on 16 vCPUs (AMD EPYC).", "r²SCAN relaxation of the stack in our DFT code, 10 runs (259 atoms): 116 to 471 s each on 16 vCPUs (AMD EPYC, Intel Xeon)."]}